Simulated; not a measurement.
{"formula": "C16H12O3", "space_group": "P-1", "property": "relaxed structure and formation energy", "method": {"name": "r²SCAN+rVV10", "program": "dft", "known_error": "On molecular and organic crystals with hydrogen in our tests, none with a Hubbard U, it put 14 formation energies 0.1 eV per atom below their measured enthalpies, and made volumes 5% too small, on average. Its competing phases and elements may have used any of our builds. Put on one zero, their energies agreed within 0.13 meV per atom in nine of ten, but about one magnetic run in fifty ended in another state."}, "notes": ["The hull is built from a list of measured and predicted phases of these elements, in the same method. Most of those were relaxed by a learned potential and then loosely by DFT, which in a few left the potential's cell as it was.", "The formation energy leaves out zero-point energy, which matters with so much hydrogen.", "The cohesive energy is relative to free atoms, and not to free molecules.", "An organic compound can lie far above the hull and still keep, since its bonds change only over high barriers.", "The groups are judged by their atoms' distances, and leave out bonds to metals.", "A label such as C1 counts that element's sites, in the structure's order.", "The formation energy is relative to graphite, H₂ molecules and O₂ molecules.", "Our list of phases has no other structure of this formula, so none was compared.", "In a crystal of molecules, the gap in r²SCAN+rVV10 was typically 35 to 45% narrower than by G₀W₀ in our tests."], "values": {"formation_energy_eV_per_atom": -0.155, "energy_above_hull_meV_per_atom": 217, "cohesive_energy_eV_per_atom": 5.31, "band_gap_eV": 2.54, "gap_is_direct": false, "least_direct_gap_eV": 2.6, "density_g_per_cm3": 1.47, "volume_Å3_per_atom": 9.18, "magnetic_order": "none", "covalent_groups_of_non_metals_per_formula_unit": {"C16H12O3": 1}, "dimensions_of_bonding": 0, "is_polar": false, "nearest_neighbours_Å": {"C–H": 1.08, "C–O": 1.22, "C–C": 1.38}, "neighbours": {"C1 and C16": "1 O at 1.22 to 1.36 Å and 2 C at 1.39 to 1.52 Å", "C2, C4, C5, C6, C7, C8, C10 and C12": "1 H at 1.08 to 1.09 Å and 2 C at 1.38 to 1.40 Å (C–C–C 119 to 121°)", "C3, C9 and C13": "3 C at 1.39 to 1.52 Å", "C11": "2 O at 1.40 and 1.45 Å and 2 C at 1.51 and 1.52 Å", "C14": "1 H at 1.09 Å, 1 O at 1.43 Å and 2 C at 1.50 and 1.52 Å", "C15": "3 H at 1.09 Å and 1 C at 1.51 Å", "H1, H2, H3, H4, H5, H6, H7, H8, H9, H10, H11 and H12": "1 C at 1.08 to 1.09 Å", "O1 and O2": "2 C at 1.36 to 1.45 Å (112 to 116° apart)", "O3": "1 C at 1.22 Å"}, "lowest_mixture_of_other_formulas": [{"formula": "C", "share_of_atoms": 0.468}, {"formula": "H2O", "space_group": "R-3", "share_of_atoms": 0.29, "formation_energy_eV_per_atom": -1.067, "structure_is_from": "the Materials Project"}, {"formula": "CH4", "space_group": "I-43m", "share_of_atoms": 0.242, "formation_energy_eV_per_atom": -0.258, "structure_is_from": "the Materials Project"}], "energy_above_that_mixture_meV_per_atom": 217}, "structure": {"cell": {"a": 7.417, "b": 8.481, "c": 10.049, "alpha": 80.12, "beta": 77.42, "gamma": 68.03}, "sites": [["C", "2i", 0.0133, 0.3868, 0.1892], ["C", "2i", 0.0547, 0.1877, 0.0315], ["C", "2i", 0.1339, 0.2458, 0.1186], ["C", "2i", 0.1393, 0.7283, 0.9883], ["C", "2i", 0.1449, 0.0925, 0.652], ["C", "2i", 0.1663, 0.2255, 0.5554], ["C", "2i", 0.1801, 0.5257, 0.8321], ["C", "2i", 0.2029, 0.9277, 0.6144], ["C", "2i", 0.2452, 0.1964, 0.4194], ["C", "2i", 0.2548, 0.5835, 0.921], ["C", "2i", 0.2708, 0.3413, 0.3137], ["C", "2i", 0.2787, 0.8981, 0.4788], ["C", "2i", 0.299, 0.0314, 0.3808], ["C", "2i", 0.3455, 0.164, 0.1389], ["C", "2i", 0.3432, 0.4615, 0.3633], ["C", "2i", 0.3641, 0.0017, 0.2353], ["H", "2i", 0.0823, 0.1182, 0.7574], ["H", "2i", 0.1205, 0.3518, 0.5879], ["H", "2i", 0.1486, 0.0768, 0.9779], ["H", "2i", 0.2006, 0.7726, 0.057], ["H", "2i", 0.1873, 0.8247, 0.6909], ["H", "2i", 0.2405, 0.5201, 0.4516], ["H", "2i", 0.2694, 0.4129, 0.7798], ["H", "2i", 0.3199, 0.7731, 0.4444], ["H", "2i", 0.3527, 0.562, 0.2813], ["H", "2i", 0.4053, 0.5153, 0.9367], ["H", "2i", 0.4445, 0.1355, 0.0414], ["H", "2i", 0.4881, 0.3922, 0.3915], ["O", "2i", 0.0798, 0.4475, 0.2783], ["O", "2i", 0.4021, 0.2783, 0.1958], ["O", "2i", 0.4148, 0.8626, 0.1922]], "relaxed_in": "r²SCAN+rVV10", "before_relaxation": {"source": "a measured one from the Crystallography Open Database", "space_group": "P-1", "cell": {"a": 7.636, "b": 8.62, "c": 10.087, "alpha": 80.93, "beta": 79.67, "gamma": 69.24}, "sites": [["C", "2i", 0.0129, 0.3833, 0.189], ["C", "2i", 0.0534, 0.1918, 0.0308], ["C", "2i", 0.1295, 0.2494, 0.1189], ["C", "2i", 0.132, 0.7337, 0.9894], ["C", "2i", 0.1535, 0.0912, 0.644], ["C", "2i", 0.168, 0.2243, 0.5516], ["C", "2i", 0.1732, 0.5387, 0.8324], ["C", "2i", 0.2119, 0.9337, 0.6052], ["C", "2i", 0.2417, 0.2004, 0.4182], ["C", "2i", 0.2442, 0.5988, 0.9218], ["C", "2i", 0.2615, 0.3459, 0.3162], ["C", "2i", 0.2827, 0.9076, 0.4733], ["C", "2i", 0.2971, 0.0403, 0.3786], ["C", "2i", 0.3327, 0.1746, 0.1413], ["C", "2i", 0.3327, 0.464, 0.3675], ["C", "2i", 0.3607, 0.0139, 0.2344], ["H", "2i", 0.1034, 0.109, 0.7337], ["H", "2i", 0.1279, 0.3306, 0.5796], ["H", "2i", 0.1291, 0.1008, 0.9844], ["H", "2i", 0.1817, 0.7742, 0.0487], ["H", "2i", 0.2035, 0.8447, 0.6684], ["H", "2i", 0.245, 0.5147, 0.4421], ["H", "2i", 0.2494, 0.4469, 0.7871], ["H", "2i", 0.3214, 0.8008, 0.4465], ["H", "2i", 0.3449, 0.549, 0.2961], ["H", "2i", 0.3696, 0.5474, 0.9365], ["H", "2i", 0.4118, 0.1501, 0.0541], ["H", "2i", 0.4537, 0.4037, 0.397], ["O", "2i", 0.0782, 0.4461, 0.279], ["O", "2i", 0.3863, 0.2878, 0.2], ["O", "2i", 0.4179, 0.8792, 0.1919]]}}, "measured": ["Measured at an unlisted temperature: a = 7.636 Å, b = 8.620 Å, c = 10.087 Å, α = 80.93°, β = 79.67° and γ = 69.24° (More and Ramana, Organic letters, 2016; COD 1542677). The relaxed volume is 6.3% smaller. In the measured cell, the relaxed fractional coordinates put every atom but H within 0.16 Å of its measured place, and every H within 0.32 Å. A measured place of H is often rough, above all where it was found with X-rays, which hardly see H and put it too near the atom that it is bonded to."], "notes_on_the_results": {"notes": ["DFT reaches this structure both by itself and after a learned potential has taken the relaxation's first steps. No distortion of lower symmetry was looked for, except any that an order of spins or orbitals brings, so the crystal may be unstable against one.", "Its volume ends 6% smaller than in the measured structure from which it began. The calculation leaves out thermal and zero-point expansion.", "The strongest bonds, judged by their lengths, form separate C₁₆H₁₂O₃ groups, and the shortest contact between those is H–H at 2.01 Å. Between atoms other than H it is C–O at 3.11 Å.", "No moments survive from a start with parallel spins.", "The band gap is indirect, from the zone-boundary point k = (0.5, 0, 0) to the zone-boundary point k = (0.5, 0.5, 0). The least direct gap lies at a point near k = (0.55, 0.35, 0). Here k is in the reciprocal axes of the conventional cell."]}, "run_times": {"relaxation_and_ground_state": ["The learned potential PET-MAD, first guess at the structure, which DFT may not use (62 atoms): 22 s on 4 vCPUs (Intel Xeon).", "r²SCAN+rVV10 single point, 2 runs (62 atoms, 18 k-points, spin-polarised): 19 to 24 s each on 16 vCPUs (Intel Xeon).", "r²SCAN+rVV10 relaxation, 4 runs (62 atoms): from 18 s (12 k-points, 10 steps) to 33 s (18 k-points, 13 steps) on 16 vCPUs (Intel Xeon), summing to 1.7 min.", "r²SCAN+rVV10 single point with band energies, 3 runs (62 atoms, 18 k-points): from 13 s (bands at 37 k-points) to 30 s (bands at 54 k-points) on 16 vCPUs (Intel Xeon), summing to 57 s.", "Together these used 55 vCPU-minutes."]}}